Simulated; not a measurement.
{"material": "amorphous Hf₅₆La₂₇Si₁₇ oxynitride with 34% N", "nominal_atomic_percent": {"Hf": 21.59, "La": 10.41, "N": 20.89, "O": 40.56, "Si": 6.55}, "how_its_cells_were_made": "The learned potential PET-MAD-S 1.6 cooled 6 melts of about 99 atoms (starting temperature 4400 to 4500 K) at 96 to 99 K/ps, with its pressure corrected to DFT's, to 45% of their starting temperature, and then to 300 K in a few ps. VASP, in r²SCAN+rVV10 without spin, then relaxed each glass's atoms and volume at 0 K. Springs kept the hot anions from pairing. So fast a quench leaves more disorder than a real glass has, and the composition may really crystallise or unmix.", "cell": "Number 5 of 6. One cell's values scatter about the glass's.", "atoms_in_the_cell": {"Hf": 21, "La": 11, "N": 21, "O": 41, "Si": 7}, "structure": {"method": "A learned potential's quench, last relaxed in r²SCAN+rVV10 by our DFT code.", "cubic_cell_side_angstrom": 11.218, "positions_angstrom": {"Hf": [[6.17, 8.66, 4.71], [10.67, 6.89, 5.79], [4.02, 11.06, 5.35], [2.57, 3.47, 1.79], [8.7, 6.36, 0.78], [5.49, 5.33, 2.62], [10.26, 2.85, 1.76], [0.1, 7.53, 9.36], [10.61, 0.73, 10.61], [2.71, 9.76, 10.1], [2.2, 8.52, 4.92], [3.54, 1.8, 10.57], [6.98, 6.54, 8.8], [7.4, 1.29, 10.73], [5.93, 9.42, 7.9], [10.75, 3.38, 4.84], [1.71, 5.75, 3.54], [4.37, 2.96, 4.48], [1.36, 3.71, 9.23], [3.94, 8.5, 2.44], [4.6, 0.08, 2.02]], "La": [[7.93, 9.78, 1.74], [3.31, 6.14, 10.62], [9.13, 3.8, 9.22], [9.17, 1.01, 6.94], [1.86, 1.41, 7.22], [0.59, 8.99, 1.35], [4.39, 6.25, 6.35], [5.68, 2.54, 7.99], [7.43, 1.35, 3.72], [1.18, 0.73, 3.48], [7.52, 4.3, 5.54]], "N": [[6.49, 6.48, 4.05], [8.71, 10.76, 10.53], [10.63, 7.22, 0.38], [3.37, 1.64, 1.55], [6.14, 7.61, 7.08], [11.18, 2.28, 9.25], [8.34, 8.59, 4.13], [9.28, 2.88, 3.54], [5.52, 5.78, 9.91], [11.16, 6.33, 7.59], [5.74, 9.56, 2.92], [3.54, 9.79, 0.81], [4.14, 8.24, 4.8], [3.53, 4.61, 3.46], [0.68, 5.45, 10.02], [1.86, 6.58, 5.66], [0.9, 3.23, 2.96], [2.04, 10.34, 6.03], [9.1, 2.16, 0.17], [10.85, 8.99, 5.68], [1.93, 7.77, 3.03]], "O": [[8.52, 5.95, 9.98], [2.52, 0.48, 9.6], [2.85, 1.7, 4.94], [0.59, 10.26, 10.67], [4.43, 6.78, 1.63], [6.72, 3.36, 10.4], [6.1, 3.54, 3.51], [6.53, 0.59, 1.36], [0.17, 1.6, 5.42], [2.75, 5.96, 8.15], [1.36, 4.07, 7.06], [9.64, 8.55, 9.03], [2.13, 3.37, 11.07], [5.81, 10.22, 5.97], [8.8, 6.34, 5.43], [1.86, 7.94, 10.5], [10.25, 4.67, 0.85], [4.19, 9.3, 8.85], [1.16, 8.82, 8.12], [4.59, 4.22, 0.71], [7.07, 8.62, 9.49], [3.33, 2.97, 8.89], [7.24, 4.79, 7.79], [4.24, 0.93, 6.98], [6.91, 5.16, 1.09], [8.94, 11.03, 4.89], [8.97, 6.22, 2.78], [7.88, 10.33, 7.94], [11.15, 5.41, 4.44], [5.07, 1.01, 3.91], [3.07, 10.44, 3.44], [1.54, 5.54, 1.41], [4.93, 3.94, 6.08], [5.34, 1.16, 10.08], [7.87, 1.82, 8.75], [0.04, 1.08, 1.3], [7.64, 7.94, 0.83], [11.14, 11.08, 7.62], [7.12, 2.01, 5.89], [10.45, 9.94, 3.08], [9.56, 3.48, 6.48]], "Si": [[0.64, 9.82, 6.93], [9.67, 9.63, 4.51], [8.43, 9.58, 9.31], [8.17, 6.89, 3.98], [0.23, 5.71, 0.4], [1.49, 5.71, 7.15], [5.96, 4.6, 11.05]]}}, "density": {"method": "The volume that VASP's r²SCAN+rVV10 gave after the learned potential's quench.", "known_error": "It was 4% from the measured density (root mean square) in 45 oxide glasses and dense films.", "g_per_cm3": 7.56}, "thermal_conductivity": {"method": "Calculated by the harmonic theory of Allen and Feldman, in r²SCAN+rVV10 without spin, by our plane-wave PAW DFT code. That relaxed the cell's atoms again at its volume, to 0.003 eV/Å, and found its force constants by perturbation theory, at 500 eV and Γ. They were interpolated to 4×4×4 wavevectors, with the long-ranged forces of the Born charges. A mode's diffusivity sums its couplings to the others by the heat flux, and we gave that sum's delta function a Gaussian's standard deviation of 1.1 meV, which is four spacings of the lower half of the modes. The modes have Bose–Einstein statistics, and the structure is frozen at every temperature. Anharmonicity, the long free paths of sound waves, any electrons' heat and a film's interfaces are left out.", "known_error": "It usually reads low, and it failed its check on films. For about 55 bulk oxide glasses at room temperature, it gave a median 0.8 of the measured value, and 0.65 to 1.1 for eight in ten. About a quarter of those were measured as diffusivities, which we multiplied by our own heat capacities. For 19 oxide and nitride films the median was 0.8 too, but that range was 0.5 to 1.6, and it predicted the changes between one laboratory's films no better than assuming none. In–Zn and In–Ga–Zn oxides read 0.45 to 0.75, and no oxide of Hf or Zr could be checked. Other temperatures are nearly unchecked, and the cold values can be much lower still, as Si₃N₄'s was at 100 K.", "at_300_k_w_per_m_k": 0.679, "along_x_y_and_z_at_300_k_w_per_m_k": [0.679, 0.688, 0.671], "by_temperature_w_per_m_k": {"100 K": 0.367, "150 K": 0.484, "200 K": 0.571, "250 K": 0.634, "300 K": 0.679, "400 K": 0.737, "500 K": 0.77, "600 K": 0.79}}, "dielectric_response": {"method": "Perturbation theory in r²SCAN+rVV10 by our DFT code, on a shifted 2×2×2 mesh, with the ions' part from the harmonic modes at Γ. One soft mode can dominate that part in a cell.", "known_error": "These weren't themselves checked against measurements. In 356 oxide cells both constants were a median 2% above those of a method in VASP, whose static constant erred by about 25% against measured oxides. That one was 1.6 to 1.8 times too high for five of nine films with much La or Zr, and only 0.4 to 0.6 of the four highest measured constants, those of Nb₂O₅, SrTa₂O₆, LaLuO₃ and a bismuth borate.", "electronic_dielectric_constant": 4.82, "static_dielectric_constant": 19.4, "mean_born_charges_e": {"Hf": 4.62, "La": 4.2, "N": -3.02, "O": -2.52, "Si": 3.37}}, "run_times": ["r²SCAN+rVV10 relaxation, perturbation theory with a field and Allen–Feldman sums in our DFT code (101 atoms): 658 s on 16 vCPUs (AMD EPYC)."]}